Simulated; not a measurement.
{"formula": "K3HgPb4", "space_group": "Pmmn", "property": "electric field gradients and quadrupole couplings", "method": {"name": "r²SCAN", "program": "dft", "known_error": "These runs use's own PAW data, which differ from the ground state's."}, "notes": ["The gradients are for atoms at rest. Vzz is the tensor's principal value of largest size. A coupling is the size of eQVzz/h, for the isotope's tabulated quadrupole moment Q (Stone, IAEA, INDC(NDS)-0833, 2021). A site's number counts its element's sites in the structure's order.", "Spin–orbit coupling is left out, which can move the gradients at and beside Hg and Pb. In our tests it moved some heavy elements' by next to nothing, and Bi's in Bi₂Se₃ by over half.", "We haven't compared a gradient at Hg, Pb1 and Pb2 with measurement, so the known error doesn't cover it."], "values": {"sites": {"K1": {"Vzz_1e21_V_per_m2": 1.93, "asymmetry": 0.29, "isotope": "39K", "quadrupole_coupling_size_MHz": 2.81, "highest_NQR_line_MHz": 1.42}, "K2": {"Vzz_1e21_V_per_m2": -1.35, "asymmetry": 0.44, "isotope": "39K", "quadrupole_coupling_size_MHz": 1.97, "highest_NQR_line_MHz": 1.02}, "Hg": {"Vzz_1e21_V_per_m2": -30.7, "asymmetry": 0.43, "Vzz_axis": "along c", "isotope": "201Hg", "quadrupole_coupling_size_MHz": 287, "highest_NQR_line_MHz": 148}, "Pb1": {"Vzz_1e21_V_per_m2": 25.6, "asymmetry": 0.36}, "Pb2": {"Vzz_1e21_V_per_m2": 16.4, "asymmetry": 0.32}}}, "structure": {"origin_choice": 2, "cell": {"a": 7.031, "b": 13.014, "c": 6.837}, "sites": [["K", "2a", 0.25, 0.25, 0.0545], ["K", "4e", 0.25, 0.0009, 0.6764], ["Hg", "2b", 0.25, 0.75, 0.8099], ["Pb", "4e", 0.25, 0.6223, 0.1802], ["Pb", "4f", 0.4904, 0.25, 0.543]], "relaxed_in": "r²SCAN", "starting_structure": "a guess, made by putting other elements into another crystal's structure, and relaxing or resizing it with learned potentials"}, "ground_state": {"method": "r²SCAN", "program": "dft", "energy_above_hull_meV_per_atom": 22, "magnetic_order": "none"}, "notes_on_the_results": {"notes": ["At K1, K2, Pb1 and Pb2, a coarser mesh of k-points may change the gradient by up to a quarter, or by 0.04 × 10²¹ V/m² where it is small."]}, "run_times": {"this_property": ["r²SCAN single point with electric field gradients (16 atoms, 320 k-points): 2.9 min on 4 vCPUs (Intel Xeon).", "r²SCAN single point with electric field gradients on a coarser k-mesh as a check (16 atoms, 144 k-points): 1.7 min on 4 vCPUs (Intel Xeon).", "Together these used 19 vCPU-minutes."]}}